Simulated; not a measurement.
{"material": "amorphous GeO₂", "defect": "Zr in place of Ge", "method": "These results are calculated by density functional theory, in the hybrid HSE06 unless a key names another functional. The film is modelled by 6 periodic cells, with no surface, which were chosen from 11 for a low energy and a wide gap. First the learned potential PET-MAD-S 1.6 quenched them from the melt at about 60 K/ps, with springs to keep hot anions from pairing. r²SCAN then aged each by keeping whichever of over 100 local disturbances lowered it, and r²SCAN+rVV10 relaxed it to zero stress. Plain r²SCAN then relaxed its atoms once more. Each site is a random Ge atom of a cell. The film only relaxes about the defect, and isn't melted or annealed with it, so an impurity that was there during growth may be bonded otherwise. Our plane-wave PAW DFT code relaxed each charge at fixed volume and spin, first in r²SCAN (500 eV) from distorted starts and from the neighbouring charges' structures, and then in HSE06 (450 eV) from the best of those, at the k-point (¼, ¼, ¼), with Γ too for the band edges. Spin–orbit coupling and zero-point motion are left out. Charged cells have Kumagai and Oba's correction, and vertical levels that of Gake et al., both in our own code, with the film's dielectric constants from perturbation theory in r²SCAN, at Γ in one to three of its cells.", "known_error": "In our tests, mostly on vacancies, H and main-group guests in oxides and nitrides, a site's thermodynamic level in HSE06 moved by 0.05 eV in VASP at the same structures (root mean square), by 0.2 in a cell four times as large, and by 0.2 with 60% more starts, which moved a mean of six sites by 0.1. Most hardly moved, and a few by 1 eV or more. Those starts moved HSE06's vertical levels by 0.4 eV, and formation energies in both HSE06 and r²SCAN by 0.2, apart from two sites in Si₃N₄. Where we compared them, HSE06's gaps of such cells lay from about 1.5 eV under measured ones (SiO₂ and AlN) to about 1 over (Nb₂O₅), so whether a level near an edge is in a real film's gap isn't settled.", "check_against_measurements": "In HSE06, eleven vertical levels in amorphous oxides were 0.9 eV from measured absorption, photoemission and detrapping energies (root mean square), which misses our bar of 0.6, though an absorption also has the attraction that these leave out. The error in a change was 1.2 eV, against 2.1 for predicting none. HSE06's thermodynamic levels in two silicate glasses failed against redox potentials in melts: under 80% of pairs were in order, and changes were worse than predicting none. A melt compensates each charge and these cells don't, and the errors follow the defect's charge, by about 1 eV for each unit.", "definitions": "A level is the Fermi level at which two relaxed charges are equal in energy, whatever barrier lies between them. A vertical level keeps the atoms of its first charge, and has no attraction between electron and hole. Each method's edges are its own highest filled and lowest empty levels of the same cell with nothing added. They can be tail states, and they and the film's own traps can lie on the miscoordinated atoms that a fast quench leaves. U is the level at which a charge gains an electron less that at which it loses one. It is given only at sites where every carrier is on or beside the defect, and the spin on the Zr changes in both steps with no bond between anions made or broken, so its mean needn't be the difference of the mean levels. A carrier counts as spread if under about half of it lies in a sphere of 15 atoms' volume. So small a cell can't hold a shallow, hydrogen-like state. A state with no unpaired electron is spin-restricted. Each method has its own state of each charge, which is the lowest that it found, except that one with a spread carrier has to be 0.7 eV lower to count, and one with a carrier trapped elsewhere 0.5 eV. Charges that weren't tried can be lower, as the film itself can trap further carriers. A bond is any contact within 0.45 Å of the covalent radii's sum that no third atom bridges at over 80°. Formation energies have the Fermi level at the method's own valence edge, and exchange atoms with ω-Zr and Ge. They leave out what the glass itself gained, where undoing the defect shows a gain. If the Zr held all the change, its formal valence would be the charge plus 4. An atom's spin or share is that in its Voronoi cell.", "charges_tried": ["+1", "0", "−1"], "site": "5 of 6", "place_angstrom": [1.97, 9.57, 7.82], "bonds_of_the_Ge_that_was_there_in_r2scan": "O at 1.73, O at 1.74, O at 1.75, O at 1.75 Å", "the_host_cells_atoms_by_number_of_bonds_in_r2scan": {"Ge": {"4": 36}, "O": {"2": 72}}, "structure_before_relaxing_made_from_the_r2scan_host": {"lattice_angstrom": [[12.326, -0.205, -0.277], [-0.206, 11.805, -0.128], [-0.279, -0.127, 11.4]], "positions_angstrom": {"Ge1": [4.34, 6.1, 3.84], "Ge2": [3.3, 0.14, 9.24], "Ge3": [2.19, 4.35, 8.9], "Ge4": [5.08, 2.06, 2.57], "Ge5": [4.16, 5.97, 7.0], "Ge6": [8.89, 7.92, 3.61], "Ge7": [11.45, 9.47, 8.55], "Ge8": [5.05, 1.23, 6.77], "Ge9": [4.36, 2.43, 10.8], "Ge10": [7.1, 5.72, 4.65], "Ge11": [6.59, 3.94, 7.17], "Ge12": [1.63, 4.59, 3.51], "Ge13": [11.07, 9.94, 3.8], "Ge14": [8.91, 7.89, 9.43], "Ge15": [0.25, 2.47, 1.56], "Ge16": [8.96, 4.91, 8.85], "Ge17": [4.72, 11.15, 3.91], "Ge18": [4.97, 8.71, 7.75], "Ge19": [1.49, 6.27, 11.2], "Ge20": [6.52, 8.93, 5.05], "Ge21": [4.21, 7.78, 1.2], "Ge22": [-0.07, 11.8, -0.16], "Ge23": [9.91, 2.14, 8.42], "Ge24": [1.78, 11.07, 4.94], "Ge25": [0.57, 1.84, 8.25], "Ge26": [-0.16, 6.57, 2.27], "Ge27": [1.33, 9.04, 0.97], "Ge28": [6.85, 10.15, 9.62], "Ge29": [10.08, 4.5, 0.68], "Ge30": [7.22, 1.48, 10.13], "Ge31": [10.77, -0.15, 6.56], "Ge32": [2.85, 2.35, 4.96], "Ge33": [10.52, 0.23, 1.87], "Ge34": [8.05, 2.21, 1.78], "Ge35": [7.4, 8.48, 0.58], "O36": [3.23, 10.33, 4.32], "O37": [3.37, 3.57, 9.93], "O38": [3.03, 5.42, 2.92], "O39": [0.95, 1.52, 0.26], "O40": [9.11, 6.57, 8.31], "O41": [0.83, 5.72, 1.1], "O42": [0.9, 7.92, 10.92], "O43": [11.26, 3.22, 0.68], "O44": [4.82, 0.31, 2.57], "O45": [10.51, 10.1, 7.22], "O46": [8.13, 7.38, 10.91], "O47": [8.25, 8.95, 4.89], "O48": [11.92, 1.11, 2.44], "O49": [7.26, 4.5, 8.68], "O50": [7.61, 4.64, 5.91], "O51": [4.96, 4.43, 6.87], "O52": [0.27, 5.69, 3.72], "O53": [1.84, 3.76, 5.03], "O54": [7.19, -0.01, 9.24], "O55": [3.48, 6.52, 0.2], "O56": [4.59, 0.12, 8.04], "O57": [5.86, 2.55, 9.88], "O58": [3.05, 9.11, 1.33], "O59": [0.45, 8.76, 8.11], "O60": [2.81, 5.73, 8.04], "O61": [5.49, 0.42, 5.3], "O62": [8.57, 6.21, 3.86], "O63": [5.26, 9.51, 9.26], "O64": [1.95, 0.91, 4.52], "O65": [11.51, 1.82, 9.05], "O66": [6.77, 2.4, 2.94], "O67": [8.04, 8.41, 2.18], "O68": [6.19, 7.2, 5.11], "O69": [1.93, 1.17, 9.05], "O70": [0.47, 10.14, 4.3], "O71": [5.85, 9.59, 6.51], "O72": [3.6, 6.4, 5.4], "O73": [4.69, 7.49, 2.85], "O74": [10.52, 8.55, 9.69], "O75": [5.76, 5.04, 3.75], "O76": [10.76, 0.04, 0.12], "O77": [9.85, 3.79, 7.83], "O78": [0.74, 10.65, 0.89], "O79": [4.7, 2.92, 1.1], "O80": [6.48, 2.19, 7.13], "O81": [3.96, 0.72, 10.73], "O82": [5.35, 7.01, 7.78], "O83": [0.32, 8.25, 2.21], "O84": [8.77, 2.19, 9.74], "O85": [7.5, 10.12, -0.07], "O86": [5.73, 8.04, 0.39], "O87": [-0.04, 0.96, 6.87], "O88": [5.91, 9.89, 3.72], "O89": [9.18, 1.11, 2.51], "O90": [10.6, 8.24, 3.83], "O91": [9.54, 0.94, 7.18], "O92": [7.43, 1.29, 0.43], "O93": [7.95, 9.15, 8.67], "O94": [2.52, 10.31, 9.31], "O95": [3.27, 8.54, 7.31], "O96": [9.59, 4.95, 10.46], "O97": [1.19, 3.42, 7.83], "O98": [1.78, 10.89, 6.68], "O99": [1.07, 5.17, 9.96], "O100": [1.54, 3.29, 2.34], "O101": [10.51, 5.95, 1.6], "O102": [3.54, 2.09, 6.54], "O103": [10.4, 10.38, 2.26], "O104": [-0.26, 11.12, 9.6], "O105": [10.32, 11.2, 4.77], "O106": [8.61, 3.82, 1.36], "O107": [4.12, 2.75, 3.84], "Zr108": [1.97, 9.57, 7.82]}}, "gap_in_hse06_ev": 5.19, "gap_in_r2scan_ev": 3.9, "levels": [{"charges": "+1/0", "above_valence_edge_in_hse06_ev": 0.55, "below_conduction_edge_in_hse06_ev": 4.65, "above_valence_edge_in_r2scan_ev": -0.11, "notes_on_hse06": ["Here the spin changes on the atoms beside the Zr, and hardly on the Zr itself."]}, {"charges": "0/−1", "above_valence_edge_in_hse06_ev": null, "below_conduction_edge_in_hse06_ev": null, "notes_on_hse06": ["Here there is no value, as a carrier is spread over the cell at charge −1."]}], "vertical_levels": [{"from_charge": "+1", "to_charge": "0", "above_valence_edge_in_hse06_ev": 2.7, "below_conduction_edge_in_hse06_ev": 2.5}], "states_in_hse06": [{"charge": "+1", "unpaired_electrons": 1, "carriers": "on or beside the defect", "lowest_of_the_charges_tried_at_fermi_levels": "below 0.55 eV", "formation_energy_in_r2scan_ev": -4.35, "correction_included_in_hse06_ev": 0.37, "bonds_of_the_added_Zr": "O at 1.92, O at 1.94, O at 1.99, O at 2.32, O at 2.35, O at 2.63 Å", "atoms_with_most_spin": [{"atom": "O98", "spin": 0.87, "from_the_added_atom_angstrom": 2.4, "bonds": "Ge at 1.84, Zr at 2.35 Å"}], "other_minima": [{"uncorrected_energy_over_this_in_hse06_ev": 0.08, "unpaired_electrons": 1}], "unpaired_electrons_tried_in_either_method": [1], "starts": {"HSE06": 3, "r²SCAN": 11}, "largest_force_ev_per_angstrom": 0.033, "relaxed_positions_of_atoms_that_moved_over_0.15_angstrom": {"Ge7": [10.94, 9.69, 8.54], "Ge11": [6.68, 3.9, 6.98], "Ge14": [8.73, 7.94, 9.63], "Ge15": [0.16, 2.58, 1.38], "Ge16": [8.88, 4.93, 9.03], "Ge18": [4.83, 8.68, 7.84], "Ge19": [1.63, 6.33, 11.07], "Ge20": [6.45, 8.84, 5.15], "Ge23": [10.0, 2.28, 8.34], "Ge24": [1.77, 11.02, 5.11], "Ge26": [-0.15, 6.59, 2.12], "Ge31": [10.7, 0.04, 6.5], "Ge34": [8.08, 2.06, 1.89], "Ge35": [7.38, 8.69, 0.73], "O36": [3.25, 10.33, 4.54], "O40": [9.19, 6.6, 8.65], "O41": [0.92, 5.89, 0.94], "O42": [1.16, 8.07, 10.67], "O43": [11.35, 3.44, 0.31], "O45": [9.93, 10.71, 7.58], "O46": [8.05, 7.45, 11.15], "O47": [8.18, 8.9, 5.05], "O48": [11.69, 1.41, 2.32], "O49": [7.28, 4.55, 8.45], "O50": [7.72, 4.51, 5.69], "O51": [5.09, 4.46, 6.6], "O52": [0.31, 5.74, 3.57], "O55": [3.59, 6.6, 0.11], "O59": [-0.28, 8.91, 7.93], "O60": [2.86, 5.55, 7.86], "O62": [8.49, 6.31, 3.68], "O64": [1.89, 0.86, 4.68], "O65": [11.5, 1.63, 8.97], "O66": [6.74, 2.24, 2.97], "O67": [8.1, 8.77, 2.29], "O70": [0.49, 10.03, 4.53], "O71": [5.66, 9.5, 6.55], "O74": [10.2, 8.87, 9.87], "O77": [10.08, 4.01, 8.15], "O78": [0.89, 10.74, 0.84], "O81": [4.11, 0.8, 10.74], "O83": [0.22, 8.3, 1.95], "O84": [8.76, 2.13, 9.54], "O86": [5.72, 8.27, 0.49], "O87": [0.11, 0.65, 6.95], "O89": [9.02, 0.7, 2.44], "O91": [9.77, 1.49, 6.78], "O92": [7.48, 1.47, 0.37], "O93": [7.7, 9.04, 8.74], "O94": [2.56, 10.41, 9.68], "O95": [3.08, 8.55, 7.61], "O96": [8.81, 4.71, 10.75], "O98": [1.8, 10.72, 6.92], "O99": [1.15, 5.32, 9.77], "O100": [1.46, 3.37, 2.18], "O103": [10.78, 10.43, 2.25], "O104": [-0.15, 10.9, 9.62], "O106": [8.95, 3.58, 1.85], "Zr108": [1.56, 9.14, 8.65]}}, {"charge": "0", "unpaired_electrons": 0, "lowest_of_the_charges_tried_at_fermi_levels": "above 0.55 eV", "formation_energy_in_r2scan_ev": -4.47, "bonds_of_the_added_Zr": "O at 1.93, O at 1.93, O at 1.97, O at 1.97 Å", "unpaired_electrons_tried_in_either_method": [0], "starts": {"HSE06": 2, "r²SCAN": 10}, "largest_force_ev_per_angstrom": 0.027, "relaxed_positions_of_atoms_that_moved_over_0.15_angstrom": {"Ge7": [11.17, 9.52, 8.58], "Ge18": [5.14, 8.62, 7.78], "O45": [10.19, 10.32, 7.39], "O59": [0.0, 8.71, 8.06], "O70": [0.48, 10.17, 4.11], "O74": [10.3, 8.69, 9.84], "O82": [5.54, 6.92, 7.81], "O91": [9.57, 1.14, 6.99], "O93": [7.79, 9.06, 8.73], "O95": [3.47, 8.31, 7.35], "O98": [1.78, 10.7, 6.5], "Zr108": [1.86, 9.31, 7.83]}}, {"charge": "−1", "unpaired_electrons": 1, "carriers": "some spread over the cell", "bonds_of_the_added_Zr": "O at 1.93, O at 1.93, O at 1.96, O at 1.97 Å", "atoms_with_most_spin": [{"atom": "Ge6", "spin": 0.02, "from_the_added_atom_angstrom": 6.7, "bonds": "O at 1.74, O at 1.75, O at 1.75, O at 1.76 Å"}], "unpaired_electrons_tried_in_either_method": [1], "starts": {"HSE06": 3, "r²SCAN": 9}, "largest_force_ev_per_angstrom": 0.029, "relaxed_positions_of_atoms_that_moved_over_0.15_angstrom": {"Ge7": [11.18, 9.51, 8.57], "Ge18": [5.15, 8.62, 7.77], "O45": [10.2, 10.31, 7.37], "O59": [0.0, 8.7, 8.05], "O70": [0.5, 10.16, 4.11], "O74": [10.31, 8.69, 9.83], "O82": [5.53, 6.92, 7.8], "O91": [9.57, 1.13, 6.97], "O93": [7.8, 9.06, 8.72], "O95": [3.47, 8.32, 7.34], "O98": [1.78, 10.7, 6.51], "Zr108": [1.86, 9.31, 7.85]}}]}